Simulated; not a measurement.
{"formula": "Ni5VO4(BO3)2", "space_group": "Pmc2_1", "property": "Bader charges", "method": {"name": "r²SCAN+U (U = 2.4 eV on Ni and 1 eV on V), with Bader's analysis of the density", "program": "our DFT code", "known_error": "In our tests on over 100 crystals, our DFT code's and VASP's mean charges of an element differed by 0.01 e in the median, and by about 0.3 e at most, in perchlorates, where our DFT code's match a calculation with all the electrons."}, "notes": ["Sites are numbered by element in the order of the structure's list, and are given only where an element's atoms differ by 0.05 e or more.", "A Bader charge is not an oxidation state: in a salt it's usually smaller, and in an alloy it also counts how the atoms share the space.", "Our own script averages the atoms' charges, and gives any maximum of the density on a bond between two like atoms of a non-metal or metalloid to those atoms.", "Electrons between the atoms, as in an electride, count as an atom's unless the density has a maximum there.", "The remaining notes are on the crystal's structure and ground state.", "r²SCAN+U can choose the wrong magnetic order, or give one to a crystal that really has none."], "caution": "The crystal's structure or ground state is in some doubt; see the notes after the results.", "structure": {"cell": {"a": 2.981, "b": 9.166, "c": 12.245}, "sites": [["Ni", "2a", 0, 0.2432, 0], ["Ni", "2a", 0, 0.2452, 0.2778], ["Ni", "2a", 0, 0.2457, 0.5641], ["Ni", "2b", 0.5, 0.0099, 0.1663], ["Ni", "2b", 0.5, 0.2431, 0.7792], ["V", "2b", 0.5, 0.4913, 0.3948], ["B", "2b", 0.5, 0.0276, 0.42], ["B", "2b", 0.5, 0.4783, 0.1412], ["O", "2a", 0, 0.1346, 0.7031], ["O", "2a", 0, 0.143, 0.1369], ["O", "2a", 0, 0.3656, 0.424], ["O", "2a", 0, 0.3714, 0.8594], ["O", "2b", 0.5, 0.1038, 0.323], ["O", "2b", 0.5, 0.1026, 0.517], ["O", "2b", 0.5, 0.1237, 0.921], ["O", "2b", 0.5, 0.3726, 0.6399], ["O", "2b", 0.5, 0.4034, 0.043], ["O", "2b", 0.5, 0.402, 0.2391]], "relaxed_in": "r²SCAN+U (U = 2.4 eV on Ni and 1 eV on V)", "starting_structure": "a calculated one from the Materials Project"}, "values": {"mean_charges_e": {"Ni": 1.36, "V": 2.09, "B": 2.41, "O": -1.37}, "charges_of_unlike_sites_e": {"O1": -1.22, "O2": -1.12, "O3": -1.19, "O4": -1.26, "O5": -1.48, "O6": -1.48, "O7": -1.47, "O8": -1.49, "O9": -1.48, "O10": -1.49}, "mean_basin_volumes_Å3": {"Ni": 8.5, "V": 7.4, "B": 1.6, "O": 11.4}}, "ground_state": {"method": "r²SCAN+U", "program": "our DFT code", "energy_above_hull_meV_per_atom": 24, "magnetic_order": "antiferromagnetic", "kind_of_order_is_decided_in_this_method": false}, "notes_on_the_results": {"notes": ["The remaining notes are on the crystal's structure and ground state.", "The magnetic order is undecided, since the lowest states are too close to rank with confidence.", "The crystal comes out as a metal with its U, which suits insulators: a U favours moments, and an order of charges or orbitals that would open a gap can be missed."]}, "run_times": {"this_property": ["Our DFT code, r²SCAN+U single point with Bader charges (72 atoms, 132 k-points, spin-polarised): 28 min on 16 vCPUs (AMD EPYC)."]}}